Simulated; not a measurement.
{"formula": "Sr4AsCl5", "space_group": "C2/m", "property": "refractive index and optical absorption", "method": {"name": "r²SCAN+rVV10 by independent particles, moved to HSE06's gap, without excitons, local fields, phonons or spin–orbit coupling", "program": "dft", "known_error": "In our tests on 54 crystals with direct gaps over 1.2 eV, it missed the refractive index measured below the gap by 3% on average, while Abbe numbers were about a quarter too high, and absorption near the edge was often only half the measured."}, "notes": ["The onsets share the error of HSE06's gap. In our tests on 150 semiconductors to which it gave 1 to 4 eV, HSE06 missed the measured gap by 0.3 eV on average, and was up to about 1 eV too narrow in ionic ones.", "Coordinates of k are in the reciprocal axes of the conventional cell.", "The remaining notes are on the crystal's structure and ground state.", "The gap of a halide in r²SCAN+rVV10 is typically 25 to 35% too narrow, by our tests."], "structure": {"cell": {"a": 18.401, "b": 4.454, "c": 7.586, "beta": 96.84}, "sites": [["Sr", "4i", 0.1473, 0, 0.8501], ["Sr", "4i", 0.4476, 0, 0.7351], ["As", "2a", 0, 0, 0], ["Cl", "2c", 0, 0, 0.5], ["Cl", "4i", 0.31, 0, 0.8923], ["Cl", "4i", 0.3505, 0, 0.3909]], "relaxed_in": "r²SCAN+rVV10", "starting_structure": "a calculated one from the Alexandria database"}, "values": {"refractive_index_at_long_wavelengths": 1.91, "electronic_permittivity": 3.65, "refractive_index_at_589_nm": 2.01, "refractive_index_at_589_nm_by_polarisation": {"at 20° from a": 1.98, "at 13° from c": 2.0, "along b": 2.03}, "birefringence_at_long_wavelengths": 0.029, "birefringence_at_589_nm": 0.051, "abbe_number": 11, "onset_of_direct_absorption_at_1_per_μm_eV": 2.95, "onset_above_band_gap_eV": 0.07, "onset_of_direct_absorption_at_10_per_μm_eV": 3.51, "direct_absorption_at_589_nm_per_μm": 0, "efficiency_of_an_ideal_solar_cell_0.5_μm_thick_by_direct_absorption_percent": 4.8}, "ground_state": {"method": "r²SCAN+rVV10", "program": "dft", "energy_above_hull_meV_per_atom": 48, "magnetic_order": "none"}, "notes_on_the_results": {"notes": ["Every transition is moved up by 0.50 eV, which makes the least direct gap 2.91 eV, as in HSE06. That is also its band gap, to within 0.02 eV.", "The transition across r²SCAN+rVV10's least direct gap, at the zone-boundary point k = (1, 0, 0), is weak: its Kane energy 2|p|²/m is 0.36 eV, as a mean over polarisations. The first transition at that point whose mean Kane energy is 1 eV or more lies 1.08 eV higher.", "Some polarisation reaches 1 per μm at 2.91 eV, and at 3.46 eV all of them do, a spread of 0.55 eV. The first polarisation lies along b and the last at 21° from a, 90° apart.", "Up to 10 eV, the mean ε₂, smoothed by 0.1 eV, has peaks of 3.9 at 4.2 eV, 3.4 at 8.4 eV and 3.5 at 9.2 eV.", "Sunlight (AM1.5G) offers 2.5 mA/cm² above the band gap of 2.89 eV, of which a film 500 nm thick on a mirror, with no reflection at its front, absorbs 2.0. With only the radiative loss of a perfect absorber with that gap, a film's efficiency would be 4.8%."]}, "run_times": {"this_property": ["HSE06 single point with band energies (10 atoms, 36 k-points, bands at 6 k-points): 21 s on 16 vCPUs (Intel Xeon).", "r²SCAN+rVV10 single point with independent-particle optics (10 atoms, 60 k-points, 30-point k-mesh for the optics, 120 bands, k·p interpolation between the k-points): 53 s on 4 vCPUs (Intel Xeon).", "r²SCAN+rVV10 single point with independent-particle optics (10 atoms, 60 k-points, 1 k-point for the optics, 40 empty bands): 34 s on 4 vCPUs (Intel Xeon).", "Together these used 11 vCPU-minutes."]}}